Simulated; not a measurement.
{"formula": "Au3Ga", "space_group": "Imm2", "property": "band gap", "method": {"name": "HSE06, without phonons or spin–orbit coupling", "program": "dft", "known_error": "In our tests HSE06 closed several narrow gaps, of up to 0.3 eV, and an optical one of 0.75 eV. A zero can also be false where the real crystal has a lower symmetry."}, "values": {"band_gap_eV": 0.0, "band_gap_with_spin_orbit_eV": null}, "structure": {"cell": {"a": 2.878, "b": 9.061, "c": 5.338}, "sites": [["Au", "2a", 0, 0, 0], ["Au", "4d", 0, 0.2214, 0.4004], ["Ga", "2b", 0, 0.5, 0.0713]], "relaxed_in": "r²SCAN", "starting_structure": "a calculated one from the Alexandria database"}, "ground_state": {"method": "r²SCAN", "program": "dft", "energy_above_hull_meV_per_atom": 57, "band_gap_eV": 0.0, "band_gap_with_spin_orbit_eV": 0.0, "magnetic_order": "none"}, "notes_on_the_results": {"notes": ["HSE06 with spin–orbit coupling wasn't run, since so plain a metal would have no gap with it either.", "The remaining notes are on the crystal's structure and ground state.", "Another structure of this formula, one from Alexandria in space group Cmcm, lies 34 meV per atom below the crystal."]}, "run_times": {"this_property": ["HSE06 single point with band energies (4 atoms, 225 k-points, bands at 11 k-points): 23 s on 16 vCPUs (AMD EPYC)."]}}